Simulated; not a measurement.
{"formula": "C5H9NO", "space_group": "P2_1/c", "property": "band gap", "method": {"name": "HSE06, without phonons or spin–orbit coupling, but for the values that name the coupling", "program": "dft", "known_error": "In our tests on crystals of molecules or rare-gas atoms, HSE06's gap was 2 to 4.6 eV narrower than our G₀W₀'s and 3.8 narrower than one measured band gap, though 0.3 above one edge of absorption."}, "notes": ["Coordinates of k are in the reciprocal axes of the conventional cell."], "structure": {"cell": {"a": 6.152, "b": 11.914, "c": 7.102, "beta": 111.25}, "sites": [["C", "4e", 0.0054, 0.2132, 0.1316], ["C", "4e", 0.0452, 0.6624, 0.8729], ["C", "4e", 0.1788, 0.1047, 0.631], ["C", "4e", 0.3424, 0.0904, 0.1769], ["C", "4e", 0.3663, 0.1971, 0.6929], ["H", "4e", 0.0924, 0.6414, 0.7427], ["H", "4e", 0.1544, 0.0741, 0.4801], ["H", "4e", 0.1952, 0.6432, 1.0091], ["H", "4e", 0.2247, 0.0334, 0.7339], ["H", "4e", 0.2139, 0.0284, 0.0922], ["H", "4e", 0.4186, 0.0633, 0.3352], ["H", "4e", 0.4841, 0.1905, 0.8509], ["H", "4e", 0.4829, 0.0953, 0.1178], ["H", "4e", 0.4758, 0.1969, 0.6013], ["O", "4e", 0.1356, 0.6365, 0.3875], ["N", "4e", 0.2327, 0.1991, 0.159]], "relaxed_in": "r²SCAN+rVV10", "starting_structure": "a measured one from the Crystallography Open Database"}, "values": {"band_gap_eV": 6.03, "gap_type": "indirect", "valence_top_at": "Γ", "conduction_bottom_at": "zone-boundary point k = (0.5, 0, 0)", "least_direct_gap_eV": 6.17, "least_direct_gap_at": "zone-boundary point k = (0.5, 0, 0)", "band_gap_with_spin_orbit_eV": 6.03}, "ground_state": {"method": "r²SCAN+rVV10", "program": "dft", "energy_above_hull_meV_per_atom": 107, "band_gap_eV": 4.96, "magnetic_order": "none"}, "notes_on_the_results": {"notes": ["Spin–orbit coupling doesn't change the gap in r²SCAN on this structure, and so is taken not to change HSE06's.", "The remaining notes are on the crystal's structure and ground state.", "Its volume ends 8% smaller than in the measured structure from which it began. The calculation leaves out thermal and zero-point expansion."]}, "run_times": {"this_property": ["HSE06 single point with band energies (64 atoms, 12 k-points, bands at 7 k-points): 33 s on 16 vCPUs (Intel Xeon).", "r²SCAN single point, 2 runs (64 atoms): 7 s (24 k-points) and 23 s (90 k-points) on 16 vCPUs (Intel Xeon).", "r²SCAN single point with band energies, 2 runs (64 atoms, 24 k-points): 7 s (bands at 21 k-points) and 25 s (bands at 81 k-points) on 16 vCPUs.", "r²SCAN+SOC single point with band energies (64 atoms, 24 k-points, with a search for the band edges over many further k-points): 24 s on 16 vCPUs (Intel Xeon).", "Together these used 32 vCPU-minutes.", "Of these, the runs added for a study of the band edges with spin–orbit coupling (methods run: r²SCAN, r²SCAN+SOC) used 23 vCPU-minutes.", "A calculation may also rest on runs that weren't added for it."]}}